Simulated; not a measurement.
{"formula": "BaP6N12H4", "space_group": "Fmm2", "property": "refractive index and optical absorption", "method": {"name": "r²SCAN by independent particles, moved to HSE06's gap, without excitons, local fields, phonons or spin–orbit coupling", "program": "dft", "known_error": "In our tests on 54 crystals with direct gaps over 1.2 eV, it missed the refractive index measured below the gap by 3% on average, while Abbe numbers were about a quarter too high, and absorption near the edge was often only half the measured."}, "notes": ["Coordinates of k are in the reciprocal axes of the conventional cell.", "The remaining notes are on the crystal's structure and ground state.", "The gap in r²SCAN is typically 20 to 30% too narrow, by our tests."], "values": {"refractive_index_at_long_wavelengths": 1.88, "electronic_permittivity": 3.53, "refractive_index_at_589_nm": 1.91, "refractive_index_at_589_nm_by_polarisation": {"along a": 1.9, "along b": 1.9, "along c": 1.91}, "birefringence_at_long_wavelengths": 0.01, "birefringence_at_589_nm": 0.013, "abbe_number": 49, "onset_of_direct_absorption_at_1_per_μm_eV": 6.14, "onset_above_band_gap_eV": 0.37, "onset_of_direct_absorption_at_10_per_μm_eV": 6.59, "direct_absorption_at_589_nm_per_μm": 0, "efficiency_of_an_ideal_solar_cell_0.5_μm_thick_by_direct_absorption_percent": 0.0}, "structure": {"cell": {"a": 8.791, "b": 23.537, "c": 4.986}, "sites": [["Ba", "4a", 0, 0, 0.0004], ["P", "8c", 0, 0.2155, 0.4402], ["P", "16e", 0.163, 0.1019, 0.4876], ["N", "8c", 0, 0.0763, 0.5645], ["N", "8c", 0, 0.2293, 0.1239], ["N", "16e", 0.1469, 0.1735, 0.5135], ["N", "16e", 0.2052, 0.0824, 0.1876], ["H", "16e", 0.25, 0.1933, 0.0077]], "relaxed_in": "r²SCAN", "starting_structure": "a guess, made by putting other elements into another crystal's structure, and relaxing or resizing it with learned potentials"}, "ground_state": {"method": "r²SCAN", "program": "dft", "energy_above_hull_meV_per_atom": 0, "magnetic_order": "none"}, "notes_on_the_results": {"notes": ["Every transition is moved up by 0.91 eV, which makes the least direct gap 5.77 eV, as in HSE06. That is also its band gap.", "The transition across r²SCAN's least direct gap, at the zone-boundary point k = (0, 1, 0), is forbidden or nearly so: its Kane energy 2|p|²/m is under 0.01 eV. The first transition at that point whose mean Kane energy is 1 eV or more lies 0.38 eV higher.", "Direct absorption that is under 1 per μm, but can still matter in a thick piece, begins at the least direct gap of 5.77 eV.", "Some polarisation reaches 1 per μm at 6.12 eV, and at 6.36 eV all of them do, a spread of 0.23 eV. By axis, it is first reached at 6.34 eV along a, 6.36 eV along b and 6.12 eV along c.", "Up to 13 eV, the mean ε₂, smoothed by 0.1 eV, has peaks of 4.6 at 8.4 eV and 4.9 at 9.9 eV.", "The onsets share the error of HSE06's gap. In our tests on crystals other than halides to which it gave 4 to 6 eV, HSE06 missed 14 measured band gaps by 0.4 eV on average, nearly always too narrow, and 28 edges of absorption by as much, either way."]}, "run_times": {"this_property": ["HSE06 single point with band energies (23 atoms, 30 k-points, bands at 4 k-points): 34 s on 16 vCPUs (Intel Xeon).", "r²SCAN single point with independent-particle optics (23 atoms, 72 k-points, 118 bands, k·p interpolation between the k-points): 86 s on 4 vCPUs (Intel Xeon).", "r²SCAN single point with independent-particle optics (23 atoms, 72 k-points, 1 k-point for the optics, 45 empty bands): 40 s on 4 vCPUs (Intel Xeon).", "Together these used 17 vCPU-minutes."]}}